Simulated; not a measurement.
{"formula": "La3Zn4Sn4", "space_group": "Immm", "property": "relaxed structure and formation energy", "method": {"name": "r²SCAN", "program": "dft", "known_error": "On alloys and other crystals with few anions or none in our tests, it missed measured formation enthalpies by 0.05 eV per atom and volumes by 1.5% on average. Its competing phases and elements may have used any of our builds. Put on one zero, their energies agreed within 0.13 meV per atom in nine of ten, but about one magnetic run in fifty ended in another state."}, "notes": ["A learned potential took the relaxation's first steps, and DFT finished it. No distortion of lower symmetry was looked for, except any that an order of spins or orbitals brings, so the crystal may be unstable against one.", "The values with spin–orbit coupling rest on a further run, with no atom moved. All the others leave it out.", "The hull is built from a list of measured and predicted phases of these elements, in the same method. Most of those were relaxed by a learned potential and then loosely by DFT, which in a few left the potential's cell as it was.", "The states at the Fermi level are averaged over about 0.1 eV.", "A label such as La1 counts that element's sites, in the structure's order.", "The formation energy is relative to double hcp La, hcp Zn and grey Sn.", "Our list of phases has no other structure of this formula, so none was compared.", "r²SCAN puts grey tin, the reference for Sn, about 0.1 eV per atom too far below white tin, the metal (against the real difference in Mehl et al., arXiv:2010.07168). So a metal's formation energy can be about 0.1 eV too high for each Sn atom, as our fit to measured intermetallics also finds, with a wide scatter. That changes its energy above the hull only where elemental Sn is a competing phase."], "structure": {"cell": {"a": 4.482, "b": 4.558, "c": 26.802}, "sites": [["La", "2a", 0, 0, 0], ["La", "4j", 0.5, 0, 0.3524], ["Zn", "4i", 0, 0, 0.2506], ["Zn", "4j", 0.5, 0, 0.0963], ["Sn", "4i", 0, 0, 0.4477], ["Sn", "4j", 0.5, 0, 0.193]], "relaxed_in": "r²SCAN", "before_relaxation": {"source": "a calculated one from the Open Quantum Materials Database", "space_group": "Immm", "cell": {"a": 4.437, "b": 4.581, "c": 27.088}, "sites": [["La", "2a", 0, 0, 0], ["La", "4j", 0.5, 0, 0.3529], ["Zn", "4i", 0, 0, 0.2507], ["Zn", "4j", 0.5, 0, 0.0957], ["Sn", "4i", 0, 0, 0.448], ["Sn", "4j", 0.5, 0, 0.192]]}}, "values": {"formation_energy_eV_per_atom": -0.603, "energy_above_hull_meV_per_atom": 40, "cohesive_energy_eV_per_atom": 3.4, "band_gap_eV": 0.0, "states_at_fermi_level_per_eV_per_atom": 0.35, "unenhanced_sommerfeld_coefficient_mJ_per_K2_per_mol_of_atoms": 0.82, "density_g_per_cm3": 6.99, "volume_Å3_per_atom": 24.89, "magnetic_order": "none", "formation_energy_with_spin_orbit_eV_per_atom": -0.606, "band_gap_with_spin_orbit_eV": 0.0, "states_at_fermi_level_with_spin_orbit_per_eV_per_atom": 0.33, "dimensions_of_bonding": 3, "is_polar": false, "nearest_neighbours_Å": {"Zn–Sn": 2.57, "La–Sn": 3.4, "La–Zn": 3.42}, "neighbours": {"La1": "4 Zn at 3.42 Å and 8 Sn at 3.49 Å", "La2": "6 Sn (2 at 3.40 and 4 at 3.42 Å) and 8 Zn (4 at 3.48, 2 at 3.53 and 2 at 3.58 Å)", "Zn1": "4 Sn (2 at 2.72 and 2 at 2.73 Å), 4 Zn at 3.20 Å and 4 La (2 at 3.53 and 2 at 3.58 Å)", "Zn2": "3 Sn (2 at 2.57 and 1 at 2.59 Å) and 6 La (2 at 3.42 and 4 at 3.48 Å)", "Sn1": "2 Zn at 2.57 Å, 1 Sn at 2.80 Å and 6 La (2 at 3.40 and 4 at 3.49 Å)", "Sn2": "5 Zn (1 at 2.59, 2 at 2.72 and 2 at 2.73 Å) and 4 La at 3.42 Å"}, "lowest_mixture_of_other_formulas": [{"formula": "LaZnSn", "space_group": "P6_3/mmc", "share_of_atoms": 0.657, "formation_energy_eV_per_atom": -0.77, "structure_is_from": "the Materials Project"}, {"formula": "La2Zn3Sn6", "space_group": "Cmcm", "share_of_atoms": 0.265, "formation_energy_eV_per_atom": -0.445, "structure_is_by_analogy": true}, {"formula": "LaZn13", "space_group": "Fm-3c", "share_of_atoms": 0.078, "formation_energy_eV_per_atom": -0.249, "structure_is_from": "the Materials Project"}], "energy_above_that_mixture_meV_per_atom": 40}, "notes_on_the_results": {"notes": ["No lower state came from starting with parallel spins."]}, "run_times": {"relaxation_and_ground_state": ["The learned potential PET-MAD, first guess at the structure, which DFT may not use (11 atoms): 15 s on 4 vCPUs (AMD EPYC).", "r²SCAN single point, 5 runs (11 atoms): from 14 s (120 k-points, light settings) to 40 s (324 k-points) on 4 vCPUs (Intel Xeon), summing to 2.1 min.", "r²SCAN relaxation (11 atoms, 128 k-points, 6 steps): 24 s on 16 vCPUs (Intel Xeon).", "r²SCAN single point with band energies (11 atoms, 200 k-points, bands at 142 k-points): 33 s on 16 vCPUs (Intel Xeon).", "r²SCAN single point with density of states (11 atoms, 147 k-points, 1,176-point k-mesh for the density of states): 24 s on 16 vCPUs (Intel Xeon).", "r²SCAN+SOC single point with density of states (11 atoms, 147 k-points, 1,176-point k-mesh for the density of states): 2.3 min on 16 vCPUs (Intel Xeon).", "Together these used 69 vCPU-minutes."]}}